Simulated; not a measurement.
{"formula": "Cs2SeCl6", "space_group": "Fm-3m", "property": "effective masses", "method": {"name": "r²SCAN+rVV10 without spin–orbit coupling or phonons, as the bare bands' conductivity masses, averaged over each edge's carriers at 300 K", "program": "The DFT code and BoltzTraP2 26.3.1", "known_error": "In our tests against HSE06 with spin–orbit coupling, r²SCAN's mean masses were 8% off for the electrons of 12 semiconductors and 13% off for the holes of nine, which were mostly too light."}, "notes": ["The distance to the next band is the least at one k-point, among the states within 0.1 eV of the edge.", "The remaining notes are on the crystal's structure and ground state.", "The gap of a halide in r²SCAN+rVV10 is typically 25 to 35% too narrow, by our tests."], "structure": {"cell": {"a": 10.204}, "sites": [["Cs", "8c", 0.25, 0.25, 0.25], ["Se", "4a", 0, 0, 0], ["Cl", "24e", 0.2373, 0, 0]], "relaxed_in": "r²SCAN+rVV10", "starting_structure": "a measured one from the Crystallography Open Database"}, "values": {"electron_mass_mₑ": 0.64, "electron_density_of_states_mass_mₑ": 1.6, "effective_density_of_conduction_states_at_300_K_per_cm3": 5e+19, "conduction_bottom_at": "L", "distance_to_the_next_conduction_band_eV": 0.8, "hole_mass_mₑ": 2.7, "hole_density_of_states_mass_mₑ": 9.2, "effective_density_of_valence_states_at_300_K_per_cm3": 7.1e+20, "valence_top_at": "W", "distance_to_the_next_valence_band_eV": 0.32}, "ground_state": {"method": "r²SCAN+rVV10", "program": "dft", "energy_above_hull_meV_per_atom": 0, "magnetic_order": "none"}, "run_times": {"this_property": ["r²SCAN+rVV10 single point with band energies (9 atoms, 4×4×4 k-mesh, bands at 16 k-points): 8 s on 4 vCPUs (AMD EPYC).", "r²SCAN+rVV10 single point with band energies, 4 runs (9 atoms, 4×4×4 k-mesh): from 8 s (bands at 92 k-points) to 12 s (bands at 320 k-points) on 16 vCPUs (AMD EPYC), summing to 39 s.", "BoltzTraP2, band interpolation and Boltzmann transport (9 atoms, 4 bands, 262 irreducible k-points): 4 s on 4 vCPUs (AMD EPYC).", "Together these used 11 vCPU-minutes."]}}